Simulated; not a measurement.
{"title": "Cl* + H* → HCl(g), at two top atoms that face each other across a trough (Al–Cl and N–H) on AlN(10-10)", "sort": "recombinative desorption", "process": "epitaxy on AlN from the vapour, or its doping, pretreatment or contamination", "equation": "Cl* + H* → HCl(g)", "surface": "AlN(10-10): the unreconstructed m-plane. It is clean but for the reacting site. The site is two top atoms that face each other across a trough (Al and N), of which the first bears Cl and the second H. In the equation, * marks a group on the surface.", "series": [{"series": "recombinative desorption, as the reaction changes (crystal: AlN; face: (10-10); cover of the other sites: none; site: two top atoms that face each other across a trough)", "what_changes": "the reaction", "here": "Cl* + H* → HCl(g), at two top atoms that face each other across a trough (Al–Cl and N–H)"}, {"series": "recombinative desorption, as the site changes (reaction: Cl* + H* → HCl(g); crystal: AlN; face: (10-10); cover of the other sites: none)", "what_changes": "the site", "here": "at two top atoms that face each other across a trough (Al–Cl and N–H)"}, {"series": "recombinative desorption, as the crystal changes (reaction: Cl* + H* → HCl(g); face: (10-10); cover of the other sites: none; site: two top atoms that face each other across a trough)", "what_changes": "the crystal", "here": "AlN, at two top atoms that face each other across a trough (Al–Cl and N–H)"}], "method": {"slab": "The slab has 6 atomic layers, and was built at the bulk's r²SCAN+rVV10 lattice constants. Its lowest two layers are held, as is the underside's ending of H. The top's reconstruction and cover were chosen, and weren't tested against others. For this record DFT relaxed all but the 48 held atoms of the slab's 114 (Al₄₈N₄₈H₁₇Cl), in a periodic cell of 12.42 by 9.95 Å at 90° (1.23 nm²) that is 22.5 Å high. Any DFT that went into making the slab beforehand, as for its lattice constants, was done in our DFT code, another plane-wave PAW code.", "dft": "Plane-wave PAW DFT in VASP 6.6.1, with a cutoff of 500 eV, a 2×2 mesh of k-points shifted from Γ by 0.5 and 0.5 of a step, Gaussian smearing of 0.02 eV and a dipole correction. Each gas is one molecule in a box, at the same cutoff. The PAW datasets are VASP's Al, Cl_h, H_GW and N_GW_new, whose projectors are applied in real space on slabs. Structures were converged on r²SCAN+rVV10's own forces, to 0.03 eV/Å unless a doubt says otherwise, by our optimiser, in which a learned potential only chooses the next point. Each energy is then a single point from a fresh start, with its total moment held at a whole number. Where a closed shell on a slab had orbitals that polarise easily, or a narrow gap, a start with opposed moments was tried too, and a triplet if that won, if the gap was narrow or, in r²SCAN+rVV10, if one atom had filled and empty levels close together. A molecule with a small gap was tried at other total moments. Other methods began from r²SCAN+rVV10's moments, and on a slab kept an open shell's total. The lowest state is given, and that search can miss a lower one. The values in HSE06-D3(BJ), rev-vdW-DF2 and RPBE are such single points on r²SCAN+rVV10's structures, and not those methods' own minima or saddles. RPBE has no dispersion term, so can put a state that dispersion binds, as it does a large adsorbed molecule, far too high. Short launches in RPBE start each run, seed its spins, and print the charges of r²SCAN+rVV10's orbitals, which they then hold still. Their energies and forces, of which VASP can warn, aren't used.", "search": "Paths were searched with the potential PET-MAD (PET-MAD-S 1.6, learned from r²SCAN without spin), with D3(BJ) added. From 1 choice of reacting atoms it relaxed 80 poses with the bonds half made, tried to climb from 1 of them to saddles, and drove the bonds from 10 other starts, and found 10 paths, repeats included. One of the lowest paths was then tried in DFT. A lower path, or another reaction altogether, may exist.", "zero_point_terms": "They are harmonic, from the vibrations of 10 atoms at and around the reacting bonds, with all the others held. Each is for r²SCAN+rVV10's own states, and needn't suit a method whose value is between others. DFT's are from central differences of 0.03 Å, which soften the turning of an X–H, so that a free H₂'s or HF's reads up to about 200i cm⁻¹. "}, "known_errors": ["This sort of step missed our check against measurements. Against 6 measured barriers to the desorption of H₂ from Si, Ge and diamond, and of HCl and HBr from Ge, with zero-point terms added and the lowest of our mechanisms for each, r²SCAN+rVV10 was off by 0.33 eV on average (15% of their mean size), and too high in 4. On the same structures the error was 0.34 eV (15%) in HSE06-D3(BJ), 0.43 eV (19%) in rev-vdW-DF2, 0.49 eV (21%) in RPBE. Of 8 differences over 0.3 eV between those cases, r²SCAN+rVV10 had the right sign in 8, and was off by 0.63 eV (39%) on average. Most of the references rest on desorption peaks with an assumed prefactor, and are uncertain by about 15%. The largest misses, on diamond, are each for one mechanism. These checks, and any counts of repeated searches, are from calculations in our DFT code, another code. On our DFT code's structures for 81 cases, VASP's barriers and energies differed from that code's by a mean 0.016 eV in r²SCAN+rVV10 (1.4% of their mean size), by 0.009 eV or less in HSE06-D3(BJ) and RPBE (under 1%), and by 0.031 eV in rev-vdW-DF2 (3%). In the 38 quickest of 64 cases that were repeated whole, r²SCAN+rVV10's values differed by a median 0.013 eV (1%). But three of those searches ended with another path or site, and had values up to fourfold, or 1.5 eV, apart.", "In 94 random steps of this kind, a second search with two to four times the tries found a path more than 0.1 eV lower, or one with no barrier, in 6, where barriers averaged 1.0 eV. Six slower ones hadn't ended, and neither search can find a mechanism that wasn't among its routes.", "In our DFT code, a finer k-mesh moved barriers and reaction energies by under 0.01 eV on average (under 1%), and by 0.17 eV at most.", "Energies are electronic ones, extrapolated to no smearing, with no zero-point, thermal or entropy terms and no spin–orbit coupling. They hold for this slab and coverage, and the slab's size wasn't varied for this case."], "reacting_bonds": {"site_and_mechanism": "the two groups join and leave", "bonds_to_form": ["Cl114–H113"], "bonds_to_break": ["N14–H113"], "bonds_free_to_break_or_stay": ["Al2–Cl114"]}, "outcome": "No saddle was found. The atoms were dragged into the product's bonding, and fell out of it when they were let go. So as far as it was followed, the step needs only the rise to the products apart. The rest of the way to the gas wasn't calculated.", "values": [{"quantity": "rise with no saddle", "definition": "The energy of the products apart less that of the surface before the step. r²SCAN+rVV10 found no saddle on the way. The other methods didn't test for one.", "eV": {"r²SCAN+rVV10": 3.3, "HSE06-D3(BJ)": 3.34, "rev-vdW-DF2": 3.08, "RPBE": 2.66}, "agreement": "The slab's 3 methods with dispersion span 0.26 eV, or 8% of r²SCAN+rVV10's value.", "zero_point_term_to_add_eV": {"r²SCAN+rVV10": -0.14}}, {"quantity": "reaction energy", "definition": "The energy of the products apart less that of the surface before the step. It's negative where the step releases energy. The surface after is the lowest of 2 relaxed forms.", "eV": {"r²SCAN+rVV10": 3.3, "HSE06-D3(BJ)": 3.34, "rev-vdW-DF2": 3.08, "RPBE": 2.66}, "agreement": "The slab's 3 methods with dispersion agree on the sign, and span 0.26 eV, or 8% of r²SCAN+rVV10's value. RPBE, without dispersion, has the same sign as r²SCAN+rVV10.", "zero_point_term_to_add_eV": {"r²SCAN+rVV10": -0.14}}], "notes": ["HSE06-D3(BJ)'s exact exchange is on VASP's coarser grid (PRECFOCK = Fast). "], "states": {"about": "All of these are r²SCAN+rVV10's, unless a key names another method. An atom's number is its place in the cell, and a bonded neighbour is any atom within about 1.3 times the sum of the covalent radii, which at a saddle can be a mere contact. Energies count from the surface before the step, with any arriving gas far away. Stiff vibrations are the harmonic ones above 1300 cm⁻¹, of the atoms around the reacting bonds alone. A slab's gap and edges are those of the whole thin slab at its k-points, surface states and underside included, so they aren't the material's own. Those points omit Γ, so they can overstate even the slab's gap, and serve only to compare states. Where a molecule has no bound empty level, its LUMO is a state of its box. The dipole is the whole cell's, and is positive where its positive end is on top. Bader's charges are from VASP's smooth valence density, in basins that critic2 found, and in tests lay up to 0.23 e from those of our DFT code (about 6% of Si's, and 10% of H's). ", "in_order": [{"state": "the surface before the step", "is": "a minimum", "energy_eV": 0.0, "lengths_Å": {"Cl114–H113": 2.43, "N14–H113": 1.03, "Al2–Cl114": 2.18}, "stiff_vibrations_per_cm": [3350], "bonded_neighbours_Å": {"Al2": "N6 1.81, N23 1.93, N22 1.93, Cl114 2.18", "N14": "H113 1.03, Al10 1.84, Al19 1.93, Al18 1.93", "H113": "N14 1.03", "Cl114": "Al2 2.18"}, "bader_charges_e": {"Al2": 2.4, "N14": -2.08, "H113": 0.47, "Cl114": -0.84}, "gap_eV": {"r²SCAN+rVV10": 2.9, "HSE06-D3(BJ)": 3.64}, "band_edges_from_the_vacuum_eV": {"r²SCAN+rVV10": {"highest_filled": -5.84, "lowest_empty": -2.94}, "HSE06-D3(BJ)": {"highest_filled": -6.34, "lowest_empty": -2.7}}, "dipole_e_Å": 0.69}, {"state": "the path's start", "is": "a minimum", "energy_eV": 0.0, "lengths_Å": {"Cl114–H113": 2.43, "N14–H113": 1.03, "Al2–Cl114": 2.18}}, {"state": "the path's end", "is": "no minimum, but the point to which the atoms were dragged", "energy_eV": 3.06, "lengths_Å": {"Cl114–H113": 1.28, "N14–H113": 3.22, "Al2–Cl114": 4.06}}, {"state": "the surface after the step", "is": "a minimum", "bonded_neighbours_Å": {"Al2": "N6 1.76, N22 1.84, N23 1.84", "N14": "Al10 1.76, Al19 1.83, Al18 1.83"}, "bader_charges_e": {"Al2": 2.33, "N14": -2.32}, "gap_eV": {"r²SCAN+rVV10": 3.42, "HSE06-D3(BJ)": 4.17}, "band_edges_from_the_vacuum_eV": {"r²SCAN+rVV10": {"highest_filled": -5.83, "lowest_empty": -2.42}, "HSE06-D3(BJ)": {"highest_filled": -6.32, "lowest_empty": -2.16}}, "dipole_e_Å": 0.96}, {"state": "the leaving gas", "is": "a molecule of HCl", "lengths_Å": {"Cl114–H113": 1.28}, "stiff_vibrations_per_cm": [2971], "bonded_neighbours_Å": {"H113": "Cl114 1.28", "Cl114": "H113 1.28"}, "bader_charges_e": {"H113": 0.29, "Cl114": -0.29}, "homo_lumo_gap_eV": {"r²SCAN+rVV10": 7.8, "HSE06-D3(BJ)": 8.31}}]}, "structures": {"about": "Positions in Å of the reacting groups and the atoms that hold them, with the vacuum along +z. The slab is periodic in its plane, so two bonded atoms may be printed a cell apart. The minima and saddles are r²SCAN+rVV10's.", "the path's start": "Al2 4.66 2.61 13.81; N6 4.66 4.42 13.69; Al10 4.66 -2.55 13.51; N14 4.66 -0.73 13.75; Al18 3.06 -0.02 12.92; Al19 6.25 -0.02 12.92; N22 3.14 1.86 12.89; N23 6.17 1.86 12.90; H113 4.66 -0.35 14.70; Cl114 4.65 1.80 15.83", "the surface after the step": "Al2 4.66 2.59 13.52; N6 4.66 4.34 13.72; Al10 4.66 -2.38 13.52; N14 4.66 -0.63 13.72; Al18 3.10 -0.05 12.96; Al19 6.21 -0.05 12.96; N22 3.10 1.85 12.88; N23 6.21 1.85 12.88"}, "run_times": ["relaxations with the learned potential PET-MAD and D3(BJ) (114 atoms): 23 s on 8 vCPUs (AMD EPYC).", "search for the step's paths with the learned potential PET-MAD and D3(BJ) (114 atoms): 669 s on 16 vCPUs (AMD EPYC).", "r²SCAN+rVV10 relaxation in VASP, with the learned potential PET-MAD choosing the steps, 3 runs (112 to 114 atoms): 410 to 638 s each on 32 vCPUs (AMD EPYC).", "r²SCAN+rVV10 single point in VASP, after a rough start in RPBE, 6 runs (112 to 114 atoms): 237 to 354 s each on 32 vCPUs (AMD EPYC, Intel Xeon).", "r²SCAN+rVV10 search for saddles and their ends in VASP, with the learned potential PET-MAD choosing the steps (114 atoms): 6,721 s on 32 vCPUs (Intel Xeon).", "r²SCAN+rVV10 relaxation of a molecule in VASP, with the learned potential PET-MAD choosing the steps (2 atoms): 57 s on 8 vCPUs (AMD EPYC).", "r²SCAN+rVV10 single point of a molecule in VASP, after a rough start in RPBE (2 atoms): 96 s on 8 vCPUs (AMD EPYC).", "rev-vdW-DF2 single point of a molecule in VASP, after a rough start in RPBE (2 atoms): 36 s on 8 vCPUs (Intel Xeon).", "RPBE single point of a molecule in VASP, after a rough start in RPBE (2 atoms): 19 s on 8 vCPUs (Intel Xeon).", "HSE06-D3(BJ) single point of a molecule in VASP, after a rough start in RPBE (2 atoms): 20 s on 8 vCPUs (Intel Xeon).", "rev-vdW-DF2 single point in VASP, after a rough start in RPBE, 2 runs (112 to 114 atoms): 271 to 293 s each on 16 vCPUs (AMD EPYC).", "RPBE single point in VASP, after a rough start in RPBE, 2 runs (112 to 114 atoms): 262 to 291 s each on 16 vCPUs (AMD EPYC, Intel Xeon).", "HSE06-D3(BJ) single point in VASP, after a rough start in RPBE, 2 runs (112 to 114 atoms): 1,572 to 1,620 s each on 32 vCPUs (AMD EPYC, Intel Xeon).", "r²SCAN+rVV10 force constants by finite differences in VASP, 2 runs (112 to 114 atoms): 3,739 to 5,808 s each on 32 vCPUs (AMD EPYC).", "r²SCAN+rVV10 force constants by finite differences in VASP (2 atoms): 201 s on 8 vCPUs (Intel Xeon)."]}